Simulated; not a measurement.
{"formula": "Co5Al", "space_group": "Cmmm", "property": "orbital make-up of the electronic states", "method": {"name": "r²SCAN, with Löwdin's projections of the states", "program": "our DFT code", "known_error": "In our tests on 61 crystals, our DFT code and VASP agreed within 0.05 eV on a centre and 1 point on a share nine times in ten, but another choice of orbitals often changes a share by 10 to 60% of itself, and typically moves a centre by 0.1 eV, or by 0.3 for an early metal's d and 0.7 for a metal's p."}, "notes": ["Our DFT code projects the states on free atoms' orbitals, made orthogonal by Löwdin's method, and our own script averages over energy, so counts and shares are approximate.", "A shell's centre is the mean energy of the middle 80% of its filled states, over all its element's atoms, and its marks are the means around their 10% and 90% points. Its count includes its share of the bonds, so a formally empty shell has one too.", "Energies are from the Fermi level, and states are counted down to −12 eV, or −17 for Al 3p. A shell may have gaps between its marks, so its centre is a mean and needn't be a level. Weight in a distant band can pull a mark far out, and the centre too.", "Densities of states are of both spins, and are converged to about 5%, except beside narrow peaks and in dips. Those at the Fermi level are averaged over about 0.1 eV, so beside a steep edge they take in its tail.", "The rest of the states lies in shells that aren't named, such as most elements' outer s, or in no orbital, as between the atoms. Most metals' empty p shells aren't projected on, so their neighbours' counts and shares take in part of that weight.", "The remaining notes are on the crystal's structure and ground state.", "r²SCAN puts the magnetic metals Cr, Fe and Co too low in energy beside many of their compounds, so one that has been made can seem unstable, most of all where that element is among its competing phases.", "r²SCAN can give a metal moments that are too large, or that the real one lacks, and can choose the wrong order."], "structure": {"cell": {"a": 3.573, "b": 10.508, "c": 3.594}, "sites": [["Co", "2a", 0, 0, 0], ["Co", "4i", 0, 0.3298, 0], ["Co", "4j", 0, 0.1721, 0.5], ["Al", "2c", 0.5, 0, 0.5]], "relaxed_in": "r²SCAN", "starting_structure": "a calculated one from the Alexandria database"}, "values": {"filled_shells": {"Co 3d": {"electrons_per_atom": 7.8, "centre_eV": -2.75, "lower_mark_eV": -4.8, "upper_mark_eV": -0.9}, "Al 3p": {"electrons_per_atom": 2.6, "centre_eV": -4.32, "lower_mark_eV": -7.3, "upper_mark_eV": -1.4}}, "states_at_the_fermi_level_per_eV_per_atom": 0.6, "mean_states_per_eV_per_atom_in_ranges_from_the_fermi_level": {"−1.5 to 0 eV": 1.02, "−0.3 to 0 eV": 0.62, "0 to 0.3 eV": 0.56, "0 to 1.5 eV": 0.94}, "shares_at_the_fermi_level_percent": {"Co 3d": 81, "Al 3p": 7, "the rest": 12}, "states_at_the_fermi_level_per_eV_per_atom_of_its_element": {"Co 3d": 0.58, "Al 3p": 0.23}}, "ground_state": {"method": "r²SCAN", "program": "our DFT code", "energy_above_hull_meV_per_atom": 73, "magnetic_order": "ferromagnetic"}, "notes_on_the_results": {"notes": ["Within 1.5 eV of the Fermi level the density of states, per eV and atom and averaged over about 0.1 eV, is highest (1.58) at the lower end of that range. Within 1.5 eV of the Fermi level it is lowest (0.55) at +0.20 eV."]}, "run_times": {"this_property": ["Our DFT code, r²SCAN single point with density of states (6 atoms, 1,210 k-points, 6,498-point k-mesh for the density of states, spin-polarised): 66 s on 16 vCPUs (AMD EPYC)."]}}